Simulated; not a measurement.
{"formula": "LaAgAu", "space_group": "P-6m2", "property": "Mössbauer parameters", "of": {"nucleus": "197Au"}, "method": {"name": "r²SCAN", "program": "dft", "known_error": "Those of linear gold(I) were 11 to 38% too small, and those of square-planar gold(III) up to 1.9 mm/s off, most of all where the measured one is near zero."}, "notes": ["Spin–orbit coupling is left out, which can move the gradients at and beside Au. In our tests it moved some heavy elements' by next to nothing, and Bi's in Bi₂Se₃ by over half.", "The line was fitted to shifts from −1.47 to +2.45 mm/s, so one outside that range may be further off."], "caution": "The crystal's structure or ground state is in some doubt; see the notes after the results.", "values": {"sites": {"Au": {"isomer_shift_mm_per_s": null, "quadrupole_splitting_mm_per_s": 3.16, "Vzz_1e21_V_per_m2": 29.8, "asymmetry": 0, "Vzz_axis": "along c"}}}, "structure": {"cell": {"a": 4.758, "c": 3.748}, "sites": [["La", "1a", 0, 0, 0], ["Ag", "1d", "1/3", "2/3", 0.5], ["Au", "1f", "2/3", "1/3", 0.5]], "relaxed_in": "r²SCAN", "starting_structure": "a calculated one from the Alexandria database"}, "ground_state": {"method": "r²SCAN", "program": "dft", "energy_above_hull_meV_per_atom": 20, "magnetic_order": "none"}, "notes_on_the_results": {"notes": ["The parameters are for atoms at rest. Velocities are for the γ ray of 77.3 keV. The splitting has the sign of eQVzz, for the ground level's tabulated quadrupole moment Q of +547 mb (Stone, IAEA, INDC(NDS)-0833, 2021).", "At Au the isomer shift comes out as +5.52 mm/s.", "By Löwdin's projections in the DFT code, Au's d orbitals hold 9.66 electrons, and dxy + dx²−y² − (dxz + dyz)/2 − dz² is −0.02, with z along the axis of Vzz. These counts move charge from anions to cations, so they compare only between sites with like neighbours, and to about 0.03 electron. A positive imbalance makes Vzz more positive, but uneven p orbitals, which aren't counted, often outweigh it.", "The isomer shift is against a source in Pt, from the density at the nucleus by a straight line that is fitted to the measured shifts of 12 sites. It misses those by nearly a fifth of their range, so the shift isn't given as a value.", "The remaining notes are on the crystal's structure and ground state.", "The crystal lies 20 meV per atom above another structure of this formula, one from our own calculations in space group P-62m."]}, "run_times": {"this_property": ["r²SCAN single point with electric field gradients (3 atoms, 17,280 k-points): 74 s on 4 vCPUs (Intel Xeon).", "r²SCAN single point with electric field gradients on a coarser k-mesh as a check (3 atoms, 6,358 k-points): 46 s on 4 vCPUs (Intel Xeon).", "r²SCAN single point (3 atoms, 3,528 k-points): 29 s on 4 vCPUs (Intel Xeon).", "Together these used 9.9 vCPU-minutes."]}}